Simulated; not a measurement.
{"series": "dissociative adsorption, as the site's atoms change (reaction: H₂O(g) → OH* + H*; crystal: Ge; face: (001)-2×1; cover of the other sites: H; site: the two atoms of one dimer)", "what_changes": "the site's atoms", "about": "These values are gathered from the members' own records, and the series may have further members that aren't given here. A pair of members is compared in the methods that have both. The methods disagree on it if two put it in opposite orders, each by more than any stated margin, and it's otherwise too close to tell if one is within that margin. Signs are counted likewise. A percentage is null where the mean size is within the margin. Agreement between methods doesn't show that they're right.", "quantities": [{"quantity": "the barrier from the lowest earlier minimum on the surface to the saddle, in eV", "methods_and_checks": ["Plane-wave PAW DFT on slabs in the DFT code, with no zero-point terms. A learned potential proposed the structures, r²SCAN+rVV10 converged them, and any other method is a single point on those. This sort of step missed our check against measurements. Against 3 measured activation energies of hydrides' and HCl's sticking on Si(001) and Ge(001), with zero-point terms added and the lowest of our mechanisms for each, r²SCAN+rVV10 was off by 0.33 eV on average (98% of their mean size), and too low in each. On the same structures the error was 0.26 eV (77%) in HSE06-D3(BJ), 0.21 eV (62%) in rev-vdW-DF2, 0.19 eV (57%) in RPBE. An apparent activation energy of sticking is only a rough measure of the saddle's energy from the gas. RPBE has no dispersion term, so can put a state that dispersion binds, as it does a large adsorbed molecule, far too high. The methods' agreement is therefore also counted without it. A value “on a cluster” is a hybrid's on the slab, corrected to the named method on a cluster that is cut from it, and so isn't independent of that hybrid's."], "members": [{"member": "at the two atoms of one dimer (bare Ge and bare Ge)", "r²SCAN+rVV10": 0.67, "HSE06-D3(BJ)": 0.81, "rev-vdW-DF2": 0.75, "RPBE": 0.83, "ωB97M-V on a cluster": 0.92}, {"member": "at the two atoms of one dimer (bare Ge and bare Sn)", "r²SCAN+rVV10": 0.95, "HSE06-D3(BJ)": 1.11, "rev-vdW-DF2": 1.06, "RPBE": 1.1, "ωB97M-V on a cluster": 1.21}], "agreement": {"margin": 0.03, "all methods but RPBE and ωB97M-V on a cluster": {"on_each_member's_sign": {"agree": 2, "disagree": 0}, "on_each_pair's_order": {"agree": 1, "disagree": 0}}, "all methods": {"on_each_member's_sign": {"agree": 2, "disagree": 0}, "on_each_pair's_order": {"agree": 1, "disagree": 0}}, "HSE06-D3(BJ) against r²SCAN+rVV10": {"on_each_member's_sign": {"agree": 2, "disagree": 0}, "on_each_pair's_order": {"agree": 1, "disagree": 0}, "mean_difference": 0.15, "mean_absolute_difference_as_percent_of_the_mean_size": 18.5, "mean_absolute_difference_in_changes_between_members_as_percent_of_their_mean_size": 7.1}, "rev-vdW-DF2 against r²SCAN+rVV10": {"on_each_member's_sign": {"agree": 2, "disagree": 0}, "on_each_pair's_order": {"agree": 1, "disagree": 0}, "mean_difference": 0.095, "mean_absolute_difference_as_percent_of_the_mean_size": 11.7, "mean_absolute_difference_in_changes_between_members_as_percent_of_their_mean_size": 10.7}, "RPBE against r²SCAN+rVV10": {"on_each_member's_sign": {"agree": 2, "disagree": 0}, "on_each_pair's_order": {"agree": 1, "disagree": 0}, "mean_difference": 0.155, "mean_absolute_difference_as_percent_of_the_mean_size": 19.1, "mean_absolute_difference_in_changes_between_members_as_percent_of_their_mean_size": 3.6}, "ωB97M-V on a cluster against r²SCAN+rVV10": {"on_each_member's_sign": {"agree": 2, "disagree": 0}, "on_each_pair's_order": {"agree": 1, "disagree": 0}, "mean_difference": 0.255, "mean_absolute_difference_as_percent_of_the_mean_size": 31.5, "mean_absolute_difference_in_changes_between_members_as_percent_of_their_mean_size": 3.6}}}, {"quantity": "the largest rise on the whole way from the reactants to the products, any desorption included, in eV", "methods_and_checks": ["Plane-wave PAW DFT on slabs in the DFT code, with no zero-point terms. A learned potential proposed the structures, r²SCAN+rVV10 converged them, and any other method is a single point on those. This sort of step missed our check against measurements. Against 3 measured activation energies of hydrides' and HCl's sticking on Si(001) and Ge(001), with zero-point terms added and the lowest of our mechanisms for each, r²SCAN+rVV10 was off by 0.33 eV on average (98% of their mean size), and too low in each. On the same structures the error was 0.26 eV (77%) in HSE06-D3(BJ), 0.21 eV (62%) in rev-vdW-DF2, 0.19 eV (57%) in RPBE. An apparent activation energy of sticking is only a rough measure of the saddle's energy from the gas. RPBE has no dispersion term, so can put a state that dispersion binds, as it does a large adsorbed molecule, far too high. The methods' agreement is therefore also counted without it. A value “on a cluster” is a hybrid's on the slab, corrected to the named method on a cluster that is cut from it, and so isn't independent of that hybrid's."], "members": [{"member": "at the two atoms of one dimer (bare Ge and bare Ge)", "r²SCAN+rVV10": 0.67, "HSE06-D3(BJ)": 0.81, "rev-vdW-DF2": 0.75, "RPBE": 0.83, "ωB97M-V on a cluster": 0.92}, {"member": "at the two atoms of one dimer (bare Ge and bare Sn)", "r²SCAN+rVV10": 0.95, "HSE06-D3(BJ)": 1.11, "rev-vdW-DF2": 1.06, "RPBE": 1.1, "ωB97M-V on a cluster": 1.21}], "agreement": {"margin": 0.03, "all methods but RPBE and ωB97M-V on a cluster": {"on_each_member's_sign": {"agree": 2, "disagree": 0}, "on_each_pair's_order": {"agree": 1, "disagree": 0}}, "all methods": {"on_each_member's_sign": {"agree": 2, "disagree": 0}, "on_each_pair's_order": {"agree": 1, "disagree": 0}}, "HSE06-D3(BJ) against r²SCAN+rVV10": {"on_each_member's_sign": {"agree": 2, "disagree": 0}, "on_each_pair's_order": {"agree": 1, "disagree": 0}, "mean_difference": 0.15, "mean_absolute_difference_as_percent_of_the_mean_size": 18.5, "mean_absolute_difference_in_changes_between_members_as_percent_of_their_mean_size": 7.1}, "rev-vdW-DF2 against r²SCAN+rVV10": {"on_each_member's_sign": {"agree": 2, "disagree": 0}, "on_each_pair's_order": {"agree": 1, "disagree": 0}, "mean_difference": 0.095, "mean_absolute_difference_as_percent_of_the_mean_size": 11.7, "mean_absolute_difference_in_changes_between_members_as_percent_of_their_mean_size": 10.7}, "RPBE against r²SCAN+rVV10": {"on_each_member's_sign": {"agree": 2, "disagree": 0}, "on_each_pair's_order": {"agree": 1, "disagree": 0}, "mean_difference": 0.155, "mean_absolute_difference_as_percent_of_the_mean_size": 19.1, "mean_absolute_difference_in_changes_between_members_as_percent_of_their_mean_size": 3.6}, "ωB97M-V on a cluster against r²SCAN+rVV10": {"on_each_member's_sign": {"agree": 2, "disagree": 0}, "on_each_pair's_order": {"agree": 1, "disagree": 0}, "mean_difference": 0.255, "mean_absolute_difference_as_percent_of_the_mean_size": 31.5, "mean_absolute_difference_in_changes_between_members_as_percent_of_their_mean_size": 3.6}}}, {"quantity": "the saddle's energy from the gas, in eV", "methods_and_checks": ["Plane-wave PAW DFT on slabs in the DFT code, with no zero-point terms. A learned potential proposed the structures, r²SCAN+rVV10 converged them, and any other method is a single point on those. This sort of step missed our check against measurements. Against 3 measured activation energies of hydrides' and HCl's sticking on Si(001) and Ge(001), with zero-point terms added and the lowest of our mechanisms for each, r²SCAN+rVV10 was off by 0.33 eV on average (98% of their mean size), and too low in each. On the same structures the error was 0.26 eV (77%) in HSE06-D3(BJ), 0.21 eV (62%) in rev-vdW-DF2, 0.19 eV (57%) in RPBE. An apparent activation energy of sticking is only a rough measure of the saddle's energy from the gas. RPBE has no dispersion term, so can put a state that dispersion binds, as it does a large adsorbed molecule, far too high. The methods' agreement is therefore also counted without it. A value “on a cluster” is a hybrid's on the slab, corrected to the named method on a cluster that is cut from it, and so isn't independent of that hybrid's."], "members": [{"member": "at the two atoms of one dimer (bare Ge and bare Ge)", "r²SCAN+rVV10": 0.07, "HSE06-D3(BJ)": 0.27, "rev-vdW-DF2": 0.28, "RPBE": 0.62, "ωB97M-V on a cluster": 0.29}, {"member": "at the two atoms of one dimer (bare Ge and bare Sn)", "r²SCAN+rVV10": 0.34, "HSE06-D3(BJ)": 0.57, "rev-vdW-DF2": 0.57, "RPBE": 0.89, "ωB97M-V on a cluster": 0.57}], "agreement": {"margin": 0.03, "all methods but RPBE and ωB97M-V on a cluster": {"on_each_member's_sign": {"agree": 2, "disagree": 0}, "on_each_pair's_order": {"agree": 1, "disagree": 0}}, "all methods": {"on_each_member's_sign": {"agree": 2, "disagree": 0}, "on_each_pair's_order": {"agree": 1, "disagree": 0}}, "HSE06-D3(BJ) against r²SCAN+rVV10": {"on_each_member's_sign": {"agree": 2, "disagree": 0}, "on_each_pair's_order": {"agree": 1, "disagree": 0}, "mean_difference": 0.215, "mean_absolute_difference_as_percent_of_the_mean_size": 104.9, "mean_absolute_difference_in_changes_between_members_as_percent_of_their_mean_size": 11.1}, "rev-vdW-DF2 against r²SCAN+rVV10": {"on_each_member's_sign": {"agree": 2, "disagree": 0}, "on_each_pair's_order": {"agree": 1, "disagree": 0}, "mean_difference": 0.22, "mean_absolute_difference_as_percent_of_the_mean_size": 107.3, "mean_absolute_difference_in_changes_between_members_as_percent_of_their_mean_size": 7.4}, "RPBE against r²SCAN+rVV10": {"on_each_member's_sign": {"agree": 2, "disagree": 0}, "on_each_pair's_order": {"agree": 1, "disagree": 0}, "mean_difference": 0.55, "mean_absolute_difference_as_percent_of_the_mean_size": 268.3, "mean_absolute_difference_in_changes_between_members_as_percent_of_their_mean_size": 0.0}, "ωB97M-V on a cluster against r²SCAN+rVV10": {"on_each_member's_sign": {"agree": 2, "disagree": 0}, "on_each_pair's_order": {"agree": 1, "disagree": 0}, "mean_difference": 0.225, "mean_absolute_difference_as_percent_of_the_mean_size": 109.8, "mean_absolute_difference_in_changes_between_members_as_percent_of_their_mean_size": 3.7}}}, {"quantity": "the adsorption energy, in eV", "methods_and_checks": ["Plane-wave PAW DFT on slabs in the DFT code, with no zero-point terms. A learned potential proposed the structures, r²SCAN+rVV10 converged them, and any other method is a single point on those. This sort of step missed our check against measurements. Against 3 measured activation energies of hydrides' and HCl's sticking on Si(001) and Ge(001), with zero-point terms added and the lowest of our mechanisms for each, r²SCAN+rVV10 was off by 0.33 eV on average (98% of their mean size), and too low in each. On the same structures the error was 0.26 eV (77%) in HSE06-D3(BJ), 0.21 eV (62%) in rev-vdW-DF2, 0.19 eV (57%) in RPBE. An apparent activation energy of sticking is only a rough measure of the saddle's energy from the gas. RPBE has no dispersion term, so can put a state that dispersion binds, as it does a large adsorbed molecule, far too high. The methods' agreement is therefore also counted without it. A value “on a cluster” is a hybrid's on the slab, corrected to the named method on a cluster that is cut from it, and so isn't independent of that hybrid's."], "members": [{"member": "at the two atoms of one dimer (bare Ge and bare Ge)", "r²SCAN+rVV10": -0.61, "HSE06-D3(BJ)": -0.55, "rev-vdW-DF2": -0.48, "RPBE": -0.21, "ωB97M-V on a cluster": -0.63}, {"member": "at the two atoms of one dimer (bare Ge and bare Sn)", "r²SCAN+rVV10": -0.61, "HSE06-D3(BJ)": -0.54, "rev-vdW-DF2": -0.5, "RPBE": -0.21, "ωB97M-V on a cluster": -0.63}], "agreement": {"margin": 0.03, "all methods but RPBE and ωB97M-V on a cluster": {"on_each_member's_sign": {"agree": 2, "disagree": 0}, "on_each_pair's_order": {"agree": 0, "disagree": 0, "too_close_to_tell": 1}}, "all methods": {"on_each_member's_sign": {"agree": 2, "disagree": 0}, "on_each_pair's_order": {"agree": 0, "disagree": 0, "too_close_to_tell": 1}}, "HSE06-D3(BJ) against r²SCAN+rVV10": {"on_each_member's_sign": {"agree": 2, "disagree": 0}, "on_each_pair's_order": {"agree": 0, "disagree": 0, "too_close_to_tell": 1}, "mean_difference": 0.065, "mean_absolute_difference_as_percent_of_the_mean_size": 10.7, "mean_absolute_difference_in_changes_between_members_as_percent_of_their_mean_size": null}, "rev-vdW-DF2 against r²SCAN+rVV10": {"on_each_member's_sign": {"agree": 2, "disagree": 0}, "on_each_pair's_order": {"agree": 0, "disagree": 0, "too_close_to_tell": 1}, "mean_difference": 0.12, "mean_absolute_difference_as_percent_of_the_mean_size": 19.7, "mean_absolute_difference_in_changes_between_members_as_percent_of_their_mean_size": null}, "RPBE against r²SCAN+rVV10": {"on_each_member's_sign": {"agree": 2, "disagree": 0}, "on_each_pair's_order": {"agree": 0, "disagree": 0, "too_close_to_tell": 1}, "mean_difference": 0.4, "mean_absolute_difference_as_percent_of_the_mean_size": 65.6, "mean_absolute_difference_in_changes_between_members_as_percent_of_their_mean_size": null}, "ωB97M-V on a cluster against r²SCAN+rVV10": {"on_each_member's_sign": {"agree": 2, "disagree": 0}, "on_each_pair's_order": {"agree": 0, "disagree": 0, "too_close_to_tell": 1}, "mean_difference": -0.02, "mean_absolute_difference_as_percent_of_the_mean_size": 3.3, "mean_absolute_difference_in_changes_between_members_as_percent_of_their_mean_size": null}}}, {"quantity": "the reaction energy, in eV", "methods_and_checks": ["Plane-wave PAW DFT on slabs in the DFT code, with no zero-point terms. A learned potential proposed the structures, r²SCAN+rVV10 converged them, and any other method is a single point on those. This sort of step missed our check against measurements. Against 3 measured activation energies of hydrides' and HCl's sticking on Si(001) and Ge(001), with zero-point terms added and the lowest of our mechanisms for each, r²SCAN+rVV10 was off by 0.33 eV on average (98% of their mean size), and too low in each. On the same structures the error was 0.26 eV (77%) in HSE06-D3(BJ), 0.21 eV (62%) in rev-vdW-DF2, 0.19 eV (57%) in RPBE. An apparent activation energy of sticking is only a rough measure of the saddle's energy from the gas. RPBE has no dispersion term, so can put a state that dispersion binds, as it does a large adsorbed molecule, far too high. The methods' agreement is therefore also counted without it. A value “on a cluster” is a hybrid's on the slab, corrected to the named method on a cluster that is cut from it, and so isn't independent of that hybrid's."], "members": [{"member": "at the two atoms of one dimer (bare Ge and bare Ge)", "r²SCAN+rVV10": -1.42, "HSE06-D3(BJ)": -1.28, "rev-vdW-DF2": -1.02, "RPBE": -0.77, "ωB97M-V on a cluster": -1.42}, {"member": "at the two atoms of one dimer (bare Ge and bare Sn)", "r²SCAN+rVV10": -1.05, "HSE06-D3(BJ)": -0.89, "rev-vdW-DF2": -0.64, "RPBE": -0.42, "ωB97M-V on a cluster": -1.07}], "agreement": {"margin": 0.03, "all methods but RPBE and ωB97M-V on a cluster": {"on_each_member's_sign": {"agree": 2, "disagree": 0}, "on_each_pair's_order": {"agree": 1, "disagree": 0}}, "all methods": {"on_each_member's_sign": {"agree": 2, "disagree": 0}, "on_each_pair's_order": {"agree": 1, "disagree": 0}}, "HSE06-D3(BJ) against r²SCAN+rVV10": {"on_each_member's_sign": {"agree": 2, "disagree": 0}, "on_each_pair's_order": {"agree": 1, "disagree": 0}, "mean_difference": 0.15, "mean_absolute_difference_as_percent_of_the_mean_size": 12.1, "mean_absolute_difference_in_changes_between_members_as_percent_of_their_mean_size": 5.4}, "rev-vdW-DF2 against r²SCAN+rVV10": {"on_each_member's_sign": {"agree": 2, "disagree": 0}, "on_each_pair's_order": {"agree": 1, "disagree": 0}, "mean_difference": 0.405, "mean_absolute_difference_as_percent_of_the_mean_size": 32.8, "mean_absolute_difference_in_changes_between_members_as_percent_of_their_mean_size": 2.7}, "RPBE against r²SCAN+rVV10": {"on_each_member's_sign": {"agree": 2, "disagree": 0}, "on_each_pair's_order": {"agree": 1, "disagree": 0}, "mean_difference": 0.64, "mean_absolute_difference_as_percent_of_the_mean_size": 51.8, "mean_absolute_difference_in_changes_between_members_as_percent_of_their_mean_size": 5.4}, "ωB97M-V on a cluster against r²SCAN+rVV10": {"on_each_member's_sign": {"agree": 2, "disagree": 0}, "on_each_pair's_order": {"agree": 1, "disagree": 0}, "mean_difference": -0.01, "mean_absolute_difference_as_percent_of_the_mean_size": 0.8, "mean_absolute_difference_in_changes_between_members_as_percent_of_their_mean_size": 5.4}}}]}